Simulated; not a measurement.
{"formula": "La6ScIn", "space_group": "P4/mmm", "property": "electric field gradients and quadrupole couplings", "method": {"name": "r²SCAN", "program": "dft", "known_error": "These runs use the DFT code's usual PAW data, as the ground state did."}, "notes": ["The gradients are for atoms at rest. Vzz is the tensor's principal value of largest size. A coupling is the size of eQVzz/h, for the isotope's tabulated quadrupole moment Q (Stone, IAEA, INDC(NDS)-0833, 2021). A site's number counts its element's sites in the structure's order.", "Spin–orbit coupling is left out, which can move the gradients at and beside In. In our tests it moved some heavy elements' by next to nothing, and Bi's in Bi₂Se₃ by over half.", "At La1, La2, La3 and Sc, a coarser mesh of k-points may change the gradient by up to a quarter, or by 0.04 × 10²¹ V/m² where it is small.", "The gradients are those of the magnetic state, whose order, uneven filling of the orbitals or slight distortion can give a site a gradient or an asymmetry that the structure's symmetry forbids. Where it makes a site's atoms differ, the largest is given. An NQR line leaves out the hyperfine field of that order, which would split it."], "caution": "The crystal's structure or ground state is in some doubt; see the notes after the results.", "values": {"sites": {"La1": {"Vzz_1e21_V_per_m2": 8.9, "asymmetry": 0.0, "isotope": "139La", "quadrupole_coupling_size_MHz": 44.3, "highest_NQR_line_MHz": 9.49}, "La2": {"Vzz_1e21_V_per_m2": 13.6, "asymmetry": 0.0, "isotope": "139La", "quadrupole_coupling_size_MHz": 67.9, "highest_NQR_line_MHz": 14.5}, "La3": {"Vzz_1e21_V_per_m2": 11.8, "asymmetry": 0.0, "isotope": "139La", "quadrupole_coupling_size_MHz": 58.8, "highest_NQR_line_MHz": 12.6}, "Sc": {"Vzz_1e21_V_per_m2": -0.39, "asymmetry": 0.0, "isotope": "45Sc", "quadrupole_coupling_size_MHz": 2.09, "highest_NQR_line_MHz": 0.447}, "In": {"Vzz_1e21_V_per_m2": 3.19, "asymmetry": 0.0, "Vzz_axis": "along c", "isotope": "115In", "quadrupole_coupling_size_MHz": 59.5, "highest_NQR_line_MHz": 9.92}}}, "structure": {"cell": {"a": 5.123, "c": 10.301}, "sites": [["La", "1a", 0, 0, 0], ["La", "1b", 0, 0, 0.5], ["La", "4i", 0, 0.5, 0.2525], ["Sc", "1c", 0.5, 0.5, 0], ["In", "1d", 0.5, 0.5, 0.5]], "relaxed_in": "r²SCAN", "starting_structure": "a calculated one from the Alexandria database"}, "ground_state": {"method": "r²SCAN", "program": "dft", "energy_above_hull_meV_per_atom": null, "magnetic_order": "antiferromagnetic"}, "notes_on_the_results": {"notes": ["The remaining notes are on the crystal's structure and ground state.", "Only some starts reach its moments, and DFT often gives such a metal moments that the real one lacks, so this one's may not be real.", "We don't give the energy above the hull, which is in doubt."]}, "run_times": {"this_property": ["r²SCAN single point with electric field gradients (16 atoms, 392 k-points, spin-polarised): 4.1 min on 16 vCPUs (Intel Xeon).", "r²SCAN single point with electric field gradients on a coarser k-mesh as a check (16 atoms, 200 k-points, spin-polarised): 7.4 min on 4 vCPUs (Intel Xeon).", "Together these used 95 vCPU-minutes."]}}